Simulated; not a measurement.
{"formula": "TaMnPt14", "space_group": "P4/mmm", "property": "electric field gradients and quadrupole couplings", "method": {"name": "r²SCAN", "program": "our DFT code", "known_error": "In our tests on 74 crystals, none a known magnet or with a U, 83 quadrupole couplings lay typically 10% from the measured ones, but small ones can be far off, and in four salts with nearly degenerate d orbitals Fe's Mössbauer splittings were mostly 1.6 to 3 times too large."}, "notes": ["The gradients are for atoms at rest. Vzz is the tensor's principal value of largest size. A coupling is the size of eQVzz/h, for the isotope's tabulated quadrupole moment Q (Stone, IAEA, INDC(NDS)-0833, 2021). A site's number counts its element's sites in the structure's order. The gradients are calculated with harder PAW data than usual, which can change the gradients at elements other than Pt by about a tenth.", "Spin–orbit coupling is left out, which can move the gradients at and beside Ta and Pt. In our tests it moved some heavy elements' by next to nothing, and Bi's in Bi₂Se₃ by over half.", "The gradients are those of the magnetic state, whose order, uneven filling of the orbitals or slight distortion can give a site a gradient or an asymmetry that the structure's symmetry forbids. Where it makes a site's atoms differ, the largest is given. An NQR line leaves out the hyperfine field of that order, which would split it.", "The remaining notes are on the crystal's structure and ground state.", "r²SCAN can give a metal moments that are too large, or that the real one lacks, and can choose the wrong order."], "caution": "Some of these results are doubtful; see the notes after them.", "structure": {"cell": {"a": 5.557, "c": 7.924}, "sites": [["Ta", "1a", 0, 0, 0], ["Mn", "1c", 0.5, 0.5, 0], ["Pt", "1b", 0, 0, 0.5], ["Pt", "1d", 0.5, 0.5, 0.5], ["Pt", "2e", 0, 0.5, 0.5], ["Pt", "2f", 0, 0.5, 0], ["Pt", "8r", 0.2495, 0.2495, 0.2434]], "relaxed_in": "r²SCAN", "starting_structure": "a calculated one from the Alexandria database"}, "values": {"sites": {"Ta": {"Vzz_1e21_V_per_m2": -5.4, "asymmetry": 0.0, "isotope": "181Ta", "quadrupole_coupling_size_MHz": 414, "highest_NQR_line_MHz": 88.7}, "Mn": {"Vzz_1e21_V_per_m2": -0.48, "asymmetry": 0.0, "isotope": "55Mn", "quadrupole_coupling_size_MHz": 3.8, "highest_NQR_line_MHz": 1.14}}}, "ground_state": {"method": "r²SCAN", "program": "our DFT code", "energy_above_hull_meV_per_atom": 36, "magnetic_order": "antiferromagnetic"}, "notes_on_the_results": {"notes": ["At Pt1, a coarser mesh of k-points changes the gradient by 24%.", "At Pt2, a coarser mesh of k-points changes the gradient by 5%.", "At Pt3, a coarser mesh of k-points changes the gradient by 16%.", "At Pt5, a coarser mesh of k-points changes the gradient by 12%.", "By Löwdin's projections, Pt2's d orbitals hold 9.04 electrons, and dxy + dx²−y² − (dxz + dyz)/2 − dz² is −0.13, with z along the axis of Vzz; Pt3's d orbitals hold 8.95 electrons, and dxy + dx²−y² − (dxz + dyz)/2 − dz² is −0.01, with z along the axis of Vzz; Pt4's d orbitals hold 8.95 electrons, and dxy + dx²−y² − (dxz + dyz)/2 − dz² is +0.06, with z along the axis of Vzz. These counts move charge from anions to cations, so they compare only between sites with like neighbours, and to about 0.03 electron. A positive imbalance makes Vzz more positive, but uneven p orbitals, which aren't counted, often outweigh it.", "The gradient at Pt1, Pt2, Pt3, Pt4 and Pt5 is what is left of large parts that cancel. In our repeats of gradients over 0.3 × 10²¹ V/m² that passed our other checks, our DFT code's and VASP's sizes differed by over a quarter at 3 of 36 sites of Pd and 12 of 55 of Pt.", "At Ta and Mn, a coarser mesh of k-points may change the gradient by up to a quarter, or by 0.04 × 10²¹ V/m² where it is small.", "Where the asymmetry is near 1, Vzz's sign and axis say little."]}, "run_times": {"this_property": ["Our DFT code, r²SCAN single point with electric field gradients, 2 runs (32 atoms, spin-polarised, 800 eV cutoff): 3.1 min (108 k-points) and 3.5 min (200 k-points) on 16 vCPUs.", "Our DFT code, r²SCAN single point (32 atoms, 432 k-points, spin-polarised): 5.1 min on 16 vCPUs (Intel Xeon).", "Together these used 3.1 vCPU-hours."]}}